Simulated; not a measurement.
{"fragment": "Sc(MeCp)3", "formula": "ScC18H21", "covered_by": "H*, 14 in the cell, or 6.9 a nm²", "abbreviations": {"MeCp": "methylcyclopentadienyl, C6H7"}, "face": "Al₃Sc(111)", "about": "Part of a network of reactions for the thermal atomic layer deposition of Al3Sc on itself. The slab was cut from the crystal at rev-vdW-DF2's lattice (a = 4.094 Å), and is 7.3 Å thick, with its lowest 50% of atoms held and Al and Sc outermost. In rev-vdW-DF2 it had the lowest surface energy of 9 endings of 5 low-index faces that aren't polar, each in its smallest cell, at chemical potentials midway between those of the film's equilibria with its two neighbouring solids. In rev-vdW-DF2's tests of this slab with Cl, CO and an adatom, a finer k-mesh than the energies' moved an energy of adsorption by up to 0.03 eV (2.3%), a wider cell (where the site was the same) by 0.04 eV (2.8%), and more held layers by 0.11 eV (7.6%), where the percentages are of those energies' mean size.", "method": "Plane-wave PAW DFT in our DFT code. rev-vdW-DF2 made the structures and vibrations, from starts that learned potentials proposed, and r²SCAN+rVV10, optB88-vdW and RPBE are single points on those structures. optB88-vdW is close kin to rev-vdW-DF2, so their agreement shows little. RPBE has no dispersion, so it binds large fragments too weakly, to the slab and to each other. A star marks what is adsorbed. Energies are electronic, with no zero-point energy unless they say so. PET-MAD ran with D3 dispersion. The slab is Al84Sc28, with its lowest 56 atoms held, in a cell of 2.03 nm² by 30 Å, with a dipole correction. Its k-mesh is 2×2 shifted for structures and 2×2 shifted for energies, which are extrapolated from a Gaussian smearing of 0.2 eV. Each energy had a search for lower electronic states. rev-vdW-DF2's also tested for a magnet, and the other methods have spin only where it found one. In a bond or a structure the slab's atoms are marked (s) and the layer's (l), and z is from the slab's highest atom under the layer alone. Atoms count as bonded within 1.22 times the sum of their covalent radii plus 0.1 Å, and hollows of different stacking aren't told apart. Wavenumbers are with the slab held still, so by the reduced mass the stretch of a bond to one of its atoms is too low, by up to about half where that atom is much the lighter. The layer is held still too, so the stretch of a heavy atom's bond to one of its light atoms can be several times too low. The layer's copies are spectators, and whatever the equation names is added to them. Every structure has that same count, which stay whole on the slab but are arranged anew, and its energy is taken against the layer alone, as its own search arranged it, which needn't be the lowest way. What is added can squeeze the spectators into the rest of a small cell, which can cost more than on a wide face at this coverage. Only a metal atom that is added, bare or in a complex, may bond to spectators, and not if one of its ligands is their like. Any other bond to one counts as another species, and so as another step. Whether such a layer would form, or last at a process's temperature, isn't tested here.", "the_layer_alone_in_rev-vdW-DF2": {"copies_by_their_bonds": {"H to 2 Al and 1 Sc": 14}}, "known_errors": ["Against 9 binding energies of H, O and small molecules on Ru, Rh and Ir, derived from measurements, the mean absolute error was 0.33 eV (29% of the mean size) in rev-vdW-DF2, 0.49 (43%) in r²SCAN+rVV10, 0.33 (29%) in optB88-vdW and 0.29 (25%) in RPBE. In rev-vdW-DF2, all of them were too strong. RPBE's error is mostly that of NH₃ and two alkanes, which it binds too weakly or not at all. In rev-vdW-DF2, 7 differences between them of over 0.2 eV (0.61 on average) were 25% off, and 100% had the right sign. So rev-vdW-DF2 missed our pass mark (0.2 eV and 25%, with differences under 50% off and 85% right in sign). Trends between faces are barely tested. No measured case had a halogen, a precursor or a large ligand, or was on Mo or a compound.", "In all 26 whole reactions that were checked against tabulated enthalpies (of metal halides, carbonyls and RuO₄), all four methods put the way from the gaseous precursor to the film too far uphill, by a mean 1.6 to 1.9 eV a molecule (47% to 57% of the mean size). Their spread doesn't show this error, and how it's shared among the steps is unknown.", "That check is of clean faces. Among spectators only two values were checked, water's binding among O on Ru and CO's barrier to burning among O on Rh (with 0.44 of a layer, against the measured 0.5), and the mean absolute error was 0.18 eV (20% of the mean size) in rev-vdW-DF2, 0.33 (37%) in r²SCAN+rVV10, 0.18 (21%) in optB88-vdW and 0.27 (30%) in RPBE. These are too few for a pass.", "A lower arrangement may exist. A fragment that is no step's reactant has seldom had such a start.", "Of 161 random states and tops on covered faces, a search twice as long from another seed found one lower by over 0.1 eV for 29 (18%), by 1.12 eV at most, and only a higher one for 25. It found one for 1 of the 2 that had none.", "In 14 random cases with no spin in the narrower cells, VASP's r²SCAN+rVV10 gave the saddles' heights over their two ends within 0.008 eV of this program's on average (1.0% of their mean size), and 0.04 eV at worst."], "search": "The learned potential PET-MAD relaxed 56 starts, and then 48 changes to the lowest. The starts brought the free molecule down onto the layer or into a hole in it, or took its poses from the clean face, so a lower form may lie behind a barrier. Another learned potential relaxed the lowest again. DFT relaxed 6 of the proposed structures.", "reaction": "Sc(MeCp)3(g) → Sc(MeCp)3*", "its_energy_eV": {"covered": {"rev-vdW-DF2": -1.17, "r²SCAN+rVV10": -1.12, "optB88-vdW": -1.33, "RPBE": 0.14, "range": "1.47 eV, 156% of their mean size (0.21 eV without RPBE)", "signs": "differ, but only by RPBE's"}, "clean": {"rev-vdW-DF2": -1.63, "r²SCAN+rVV10": -1.64, "optB88-vdW": -1.71, "RPBE": -0.14}}, "rise_from_the_clean_face_eV": {"rev-vdW-DF2": 0.46, "r²SCAN+rVV10": 0.52, "optB88-vdW": 0.38, "RPBE": 0.28, "range": "0.24 eV, 59% of their mean size (0.14 eV without RPBE)", "signs": "agree"}, "in_rev-vdW-DF2": {"bonded": "C to 1 Sc (×5)", "bonded_on_the_clean_face": "C to 1 Sc (×5)", "bonds_to_the_slab_Å": {"C19–Sc(s)": [2.56], "C20–Sc(s)": [2.54], "C22–Sc(s)": [2.49], "C24–Sc(s)": [2.46], "C26–Sc(s)": [2.48]}, "own_bonds_Å": {"Sc1–C6": 2.49, "C2–C6": 1.5, "Sc1–C7": 2.45, "C6–C7": 1.42, "Sc1–C9": 2.44, "C7–C9": 1.42, "Sc1–C11": 2.46, "C9–C11": 1.42, "Sc1–C13": 2.48, "C6–C13": 1.42, "C11–C13": 1.42, "C15–C19": 1.5, "C19–C20": 1.42, "C20–C22": 1.42, "Sc1–C24": 2.49, "C22–C24": 1.43, "Sc1–C26": 2.53, "C19–C26": 1.43, "C24–C26": 1.46, "Sc1–C32": 2.47, "C28–C32": 1.5, "Sc1–C33": 2.46, "C32–C33": 1.42, "Sc1–C35": 2.44, "C33–C35": 1.42, "Sc1–C37": 2.46, "C35–C37": 1.42, "Sc1–C39": 2.47, "C32–C39": 1.42, "C37–C39": 1.42}, "bader_charge_e": -0.14, "bader_charges_e": {"Sc1": 1.67, "C2": 0.02, "C6": -0.13, "C7": -0.16, "C9": -0.15, "C11": -0.16, "C13": -0.15, "C15": 0.03, "C19": -0.08, "C20": -0.14, "C22": -0.15, "C24": -0.32, "C26": -0.32, "C28": 0.03, "C32": -0.13, "C33": -0.15, "C35": -0.16, "C37": -0.16, "C39": -0.15}, "work_function_eV": {"the_layer_alone": 4.2, "with_it": 3.15}, "wavenumbers_cm-1": "25 28 31 41 57 62 67 76 84 106 110 118 122 147 152 166 177 178 237 255 262 309 322 324 330 332 349 360 373 413 583 600 606 610 611 616 619 623 624 668 678 764 767 777 781 786 823 833 839 841 843 845 865 875 919 924 926 955 963 966 985 1009 1013 1015 1021 1024 1028 1040 1042 1050 1056 1060 1191 1216 1223 1226 1230 1233 1323 1336 1345 1349 1366 1367 1370 1377 1380 1383 1396 1398 1423 1428 1435 1441 1449 1453 1463 1479 1482 2920 2924 2934 2967 2979 2983 2999 3007 3008 3082 3091 3108 3115 3119 3122 3126 3133 3135 3143 3146 3156", "to_the_nearest_spectators_Å": ["H14–H(l) 2.26", "H14–H(l) 2.43", "C19–H(l) 2.57"], "structure_Å": "Sc1 0.00 0.00 5.34; C2 -1.28 -3.00 4.00; H3 -2.10 -3.08 4.73; H4 -1.06 -4.02 3.64; H5 -1.66 -2.44 3.12; C6 -0.06 -2.38 4.60; C7 0.27 -2.34 5.98; H8 -0.34 -2.76 6.78; C9 1.54 -1.72 6.13; H10 2.07 -1.56 7.07; C11 2.00 -1.36 4.84; H12 2.94 -0.86 4.61; C13 1.01 -1.76 3.90; H14 1.07 -1.62 2.82; C15 1.26 3.84 3.62; H16 1.29 4.06 4.70; H17 1.02 4.78 3.10; H18 2.26 3.52 3.30; C19 0.23 2.78 3.33; C20 -1.16 3.00 3.14; H21 -1.65 3.97 3.15; C22 -1.81 1.74 3.02; H23 -2.88 1.58 2.93; C24 -0.82 0.71 3.09; H25 -0.97 -0.33 2.81; C26 0.47 1.37 3.26; H27 1.46 0.91 3.15; C28 -3.26 0.07 6.57; H29 -3.63 0.29 5.55; H30 -3.99 0.50 7.27; H31 -3.29 -1.02 6.70; C32 -1.89 0.63 6.80; C33 -0.88 0.08 7.63; H34 -0.96 -0.84 8.20; C35 0.26 0.93 7.58; H36 1.20 0.78 8.12; C37 -0.05 2.02 6.73; H38 0.60 2.85 6.49; C39 -1.37 1.83 6.25; H40 -1.90 2.49 5.57; Sc(s) -0.36 1.91 0.99; H(l) 2.26 -1.53 0.90; H(l) -0.14 -2.50 0.91; H(l) 1.01 3.37 0.95"}, "doubts": ["Some of these results are doubtful; see the notes after them."], "notes_on_the_results": {"doubts": ["Sc(MeCp)3*, with the layer, moves an atom of the slab by about 1.14 Å, so it doesn't simply lie on the face as that was cut."]}, "run_times": ["a search for a fragment's layers with the learned potential PET-MAD (160 atoms): 3,886 s on 16 vCPUs (AMD EPYC).", "anneals by molecular dynamics, and relaxations with a learned potential, and not DFT (126 atoms): 134 s on one shared H100.", "relaxations with a learned potential, and not DFT, 2 runs (126 to 166 atoms): 1 to 2 s each on one shared H100.", "rev-vdW-DF2 relaxation of a slab in our DFT code, 11 runs (126 to 166 atoms): 63 to 954 s each on 16 vCPUs (AMD EPYC, Intel Xeon).", "rev-vdW-DF2 single point on a slab in our DFT code, with a search for lower electronic states, 4 runs (126 to 166 atoms): 56 to 709 s each on 16 vCPUs (AMD EPYC, Intel Xeon).", "a search for a fragment's poses with the learned potential PET-MAD (152 atoms): 3,182 s on 16 vCPUs (AMD EPYC).", "a search for a fragment's poses among spectators with the learned potential PET-MAD (166 atoms): 808 s on 16 vCPUs (AMD EPYC).", "r²SCAN+rVV10 single point on a slab in our DFT code, with a search for lower electronic states, 2 runs (126 to 166 atoms): 136 to 146 s each on 16 vCPUs (AMD EPYC).", "optB88-vdW single point on a slab in our DFT code, with a search for lower electronic states, 2 runs (126 to 166 atoms): 102 to 172 s each on 16 vCPUs (Intel Xeon).", "RPBE single point on a slab in our DFT code, with a search for lower electronic states, 2 runs (126 to 166 atoms): 41 to 51 s each on 16 vCPUs (AMD EPYC, Intel Xeon).", "rev-vdW-DF2 force constants of an adsorbate by finite differences in our DFT code, 7 runs (166 atoms): 1,064 to 2,170 s each on 16 vCPUs (AMD EPYC, Intel Xeon)."]}